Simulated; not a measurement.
{"property": "hyperfine couplings of a paramagnetic defect, as ESR and ENDOR would see them", "host": "monoclinic HfO₂", "formula": "HfO2", "defect": "an interstitial Co", "symbol": "Co_i", "charge": 2, "spin_S": "1/2", "method": "Every coupling is calculated by DFT, and not measured, in the plane-wave PAW program VASP 6.6.1 (a patched build), with the tensors as in Szász, Hornos, Marsman and Gali (Phys. Rev. B 88, 075202). Each is under its method's name: the screened hybrid HSE06; DD-PBE0, an unscreened hybrid with a share of 1/ε∞ = 0.22 of exact exchange (with ε∞ from r²SCAN in our DFT code); the meta-GGA r²SCAN; or the GGA PBEsol. With less exact exchange a trapped carrier tends to spread further. The cell has 144 sites, on r²SCAN's lattice from our DFT code, with the Γ point alone, a cutoff of 400 eV and the PAW files Co_pv, Hf_sv and O. The starting structure and the spin came from an earlier search over sites, shapes and spins, in r²SCAN and HSE06 in our DFT code. HSE06 relaxed it at that spin, aiming at forces under 0.05 eV/Å. Each method was then made self-consistent at that one structure and spin, from HSE06's orbitals. The contact term includes VASP's perturbative term for the core's polarisation at Co and O, which VASP finds with a GGA's potential in every method. It leaves out the frozen core's polarisation at Hf. No quadrupole coupling is given for Hf, as the field gradient there depends too much on the PAW file or on spin–orbit coupling. The calculation is scalar-relativistic, with no spin–orbit coupling, and so has no g shift and no orbital term. It has no vibrations either. Nuclear spins, moments and abundances are from EasySpin's table, after Stone (IAEA INDC(NDS)-0658 and 0650).", "lab_check": "For transition-metal guests' own nuclei, the method missed its check against 28 measured couplings: HSE06's median error in a coupling's size was 39%, with 8 within 30%. DD-PBE0's was 39%, r²SCAN's 51% and PBEsol's 48%. Even the 16 d³ and d⁵ ions of V to Fe, which have little orbital moment, were all too small in size in HSE06, by 30 to 57%. The 5 d⁷ and d⁸ ions of Co, Ni and Cu, whose orbital term is left out, were all too large, by 15 to 216%. For nuclei other than transition-metal guests' own, the method passed its check against 73 measured couplings of 45 centres: HSE06's median error in a coupling's size was 7%, with 65 within 30%. DD-PBE0's was 7%, r²SCAN's 10% and PBEsol's 19%. HSE06's median error in 16 measured quadrupole couplings' sizes was 8%, and 58 of 71 centres had the point group of their source's model. Signs weren't checked, and many of the measured values were read from abstracts or from others' tables. Another 8 measured centres have no finished calculation.", "known_error": "In tests in HSE06 on a few centres, the largest coupling of the atom with the most spin changed by up to 7% in a cell twice as large (5 centres, in SiC, AlN, Si₃N₄ and HfO₂), by up to 3% with a higher cutoff and finer grids (9 centres), and by under 1% when relaxed further (10). In the first two of those tests, weaker couplings changed by up to 11% and 6%. All of those were at the Γ point. For five more centres in smaller cells of InGaZnO₄, In₂O₃ and ZnO, three of them at a mean-value point, the higher cutoff and finer grids changed none by over 4%. In narrower gaps the spin reaches further, and the errors are larger: for Se⁺ in Si, in PBEsol, 512 sites on a mesh changed the nearest Si's coupling by about 20%, and a weaker one by over a factor of two. Each PAW file was tested on a few small radicals or free ions, against all-electron X2C in PySCF in the same functional, with the coupling's operator by our own code. Each isotope below has VASP's error in a for the worst test with s-like spin, and for the worst with pure p or d spin, whose a comes from polarisation alone, where there was such a test. Those errors are percentages of the all-electron HSE06 value, and a positive one lies on the side away from zero. With p or d spin, much of r²SCAN's and PBEsol's difference from HSE06 in a is this error in the core's treatment, so b and the atoms' spins compare the functionals more fairly. The field gradients weren't tested in that way. Quadrupole couplings of B, Zn, Ga, Ge and In may be somewhat off. Searching 47 defects again, with three times the random moves, found a state that was over 0.1 eV lower at 5 of their 154 stable charges (3%), all in oxides.", "definitions": "Couplings are for H = S·A·I, with the state's whole spin S, and include the sign of the isotope's magnetic moment. The isotropic part a is the contact term. The axial part b is half of the dipolar principal value of largest size, so an axial tensor has a + 2b along its axis and a − b across it. At g = 2, 28.0 MHz splits a line by 1 mT. Vzz is the electric field gradient's principal value of largest size, and η is |Vxx − Vyy|/|Vzz|. In the methods other than HSE06, b and Vzz are from the principal values whose axes lie nearest to HSE06's. An atom's spin is the net spin, in electrons, of all the space that is nearer to it than to any other atom, so a vacancy's is shared among its neighbours. The parts by angular momentum are those within its PAW sphere, which misses much of a diffuse orbital and can take in some of a neighbour's. Places are in Å from the defect's middle. They and the axes are in the Cartesian frame of the primitive cell below. A small v is a vacancy.", "notes": ["Another state, with S = 3/2, was relaxed too, and in HSE06 lies 0.22 eV above this one.", "Spin lies in the d shell of Co. Except in high-spin d⁵ and octahedral d³, the missing orbital term can change its couplings by up to a factor of three, or even their sign."], "structure_in_HSE06": {"in_words": "One Co lies between the sites, with 4 O at 1.87 to 1.89 Å and 2 Hf at 2.53 Å.", "atoms_as_element_x_y_z_spin": ["Co 0.00 0.00 0.00 1.01", "O -0.48 -1.63 0.79 -0.01", "O 0.47 1.63 -0.79 -0.01", "O 0.02 0.81 1.71 -0.02", "O -0.02 -0.81 -1.71 -0.02", "Hf 1.88 0.23 -1.67 0.00", "Hf -1.89 -0.23 1.67 0.00", "O 2.30 -1.23 -0.14 0.02", "O -2.30 1.23 0.14 0.02", "Hf 1.28 2.44 1.08 0.00", "Hf -1.28 -2.44 -1.08 0.00"]}, "spin_on_all_atoms_by_element": {"HSE06": {"Co": 1.01, "Hf": 0.0, "O": 0.0}, "DD-PBE0": {"Co": 1.0, "Hf": 0.0, "O": 0.0}, "r²SCAN": {"Co": 1.01, "Hf": 0.0, "O": -0.01}, "PBEsol": {"Co": 0.95, "Hf": -0.01, "O": 0.06}}, "isotopes": {"⁵⁹Co": {"I": "7/2", "γ/2π_MHz/T": 10.077, "Q_barn": 0.42, "natural_abundance_percent": 100.0, "tests_on_radicals": {"with pure d spin": {"all_electron_a_in_HSE06_MHz": -307, "VASP's_error_percent": {"HSE06": 6, "r²SCAN": 34, "PBEsol": 7}}}}, "¹⁷O": {"I": "5/2", "γ/2π_MHz/T": -5.774, "Q_barn": -0.0256, "natural_abundance_percent": 0.038, "tests_on_radicals": {"with s-like spin": {"all_electron_a_in_HSE06_MHz": -275, "VASP's_error_percent": {"HSE06": 3, "r²SCAN": 15, "PBEsol": 6}}, "with pure p spin": {"all_electron_a_in_HSE06_MHz": -58.8, "VASP's_error_percent": {"HSE06": 5, "r²SCAN": 69, "PBEsol": 19}}, "VASP's_error_in_b_in_HSE06_percent": 2}}, "¹⁷⁷Hf": {"I": "7/2", "γ/2π_MHz/T": 1.728, "Q_barn": 3.37, "natural_abundance_percent": 18.6, "tests_on_radicals": {"with pure d spin": "none", "with s-like spin": {"all_electron_a_in_HSE06_MHz": 511, "VASP's_error_percent": {"HSE06": 10, "r²SCAN": 10, "PBEsol": 12}}, "VASP's_error_in_b_in_HSE06_percent": -7}}}, "about_the_shells": "No symmetry was imposed on the runs. The approximate point group has those of the crystal's operations that keep the nearby atoms within 0.07 Å (0.2 Å in a flexible network, if its bonds match), and the main spins and their couplings within 15%, in HSE06 or on a mesh if one was run. Spins and tensors are averaged over it, since the supercell and its k-point often have less symmetry than the defect. Where they split like nuclei by more than that, the group found is too low. A shell is the nuclei of one element that lie about as far from the defect's middle and whose principal values match within about 5% of the largest, by symmetry or by chance. Its values are their mean, and its place, neighbours and axis are those of one of them. Only the defect's own atoms, those with the most spin and the most strongly coupled are given, and none that lies nearly as close to the defect's image in the next cell. The values are for one frozen structure, whose spin can be gathered on fewer atoms than ESR finds. A real centre that hops or tunnels between like distortions shows their average, and one on another of the host's sites may differ.", "approximate_point_group": "Ci", "shells": [{"nucleus": "⁵⁹Co", "count": 1, "role": "the defect's own and the one with the most spin in HSE06", "place_Å": "0.00 0.00 0.00", "neighbours": "4 O at 1.87 to 1.89 Å and 2 Hf at 2.53 Å", "spin_on_each_atom": {"HSE06": 1.006, "DD-PBE0": 1.003, "r²SCAN": 1.009, "PBEsol": 0.947}, "spin_in_its_sphere_in_HSE06": {"s": 0.027, "p": 0.009, "d": 0.955}, "isotropic_a_MHz": {"HSE06": 207, "DD-PBE0": 210, "r²SCAN": 254, "PBEsol": 229}, "core's_part_of_a_in_HSE06_MHz": -244, "axial_b_MHz": {"HSE06": 165, "DD-PBE0": 165, "r²SCAN": 146, "PBEsol": 158}, "principal_values_in_HSE06_MHz": [538, 101, -17.9], "axis_of_b_in_HSE06": "0.88 -0.44 0.16", "quadrupole_coupling_eQVzz/h_MHz": {"HSE06": 67.4, "DD-PBE0": 68.8, "r²SCAN": 75.1, "PBEsol": 75.5}, "η_in_HSE06": 0.26}, {"nucleus": "¹⁷O", "count": 2, "place_Å": "-2.30 1.23 0.14", "from_the_nearest_atom_with_the_most_spin_Å": 2.61, "neighbours": "4 Hf at 2.16 to 2.27 Å", "spin_on_each_atom": {"HSE06": 0.024, "DD-PBE0": 0.025, "r²SCAN": 0.029, "PBEsol": 0.037}, "spin_in_its_sphere_in_HSE06": {"s": 0.002, "p": 0.019}, "isotropic_a_MHz": {"HSE06": -15.9, "DD-PBE0": -16.0, "r²SCAN": -19.0, "PBEsol": -16.6}, "core's_part_of_a_in_HSE06_MHz": 3.01, "axial_b_MHz": {"HSE06": -4.26, "DD-PBE0": -4.4, "r²SCAN": -5.07, "PBEsol": -6.06}, "principal_values_in_HSE06_MHz": [-24.4, -11.7, -11.6], "axis_of_b_in_HSE06": "0.91 -0.40 -0.12", "quadrupole_coupling_eQVzz/h_MHz": {"HSE06": 1.21, "DD-PBE0": 1.2, "r²SCAN": 1.19, "PBEsol": 1.23}, "η_in_HSE06": 0.78}, {"nucleus": "¹⁷O", "count": 2, "place_Å": "-0.48 -1.63 0.79", "from_the_nearest_atom_with_the_most_spin_Å": 1.87, "neighbours": "1 Co at 1.87 Å and 3 Hf at 2.14 to 2.19 Å", "spin_on_each_atom": {"HSE06": -0.008, "DD-PBE0": -0.007, "r²SCAN": -0.009, "PBEsol": 0.003}, "spin_in_its_sphere_in_HSE06": {"p": -0.009}, "isotropic_a_MHz": {"HSE06": -0.55, "DD-PBE0": -0.75, "r²SCAN": -1.17, "PBEsol": -1.6}, "core's_part_of_a_in_HSE06_MHz": -1.4, "axial_b_MHz": {"HSE06": -2.66, "DD-PBE0": -2.71, "r²SCAN": -3.98, "PBEsol": -3.38}, "principal_values_in_HSE06_MHz": [-5.88, 4.65, -0.43], "quadrupole_coupling_eQVzz/h_MHz": {"HSE06": -3.57, "DD-PBE0": -3.63, "r²SCAN": -3.77, "PBEsol": -3.98}, "η_in_HSE06": 0.44}, {"nucleus": "¹⁷O", "count": 2, "place_Å": "0.02 0.81 1.71", "from_the_nearest_atom_with_the_most_spin_Å": 1.89, "neighbours": "1 Co at 1.89 Å and 3 Hf at 2.15 to 2.22 Å", "spin_on_each_atom": {"HSE06": -0.018, "DD-PBE0": -0.018, "r²SCAN": -0.024, "PBEsol": -0.013}, "spin_in_its_sphere_in_HSE06": {"p": -0.017}, "isotropic_a_MHz": {"HSE06": 0.78, "DD-PBE0": 0.47, "r²SCAN": 1.51, "PBEsol": -1.15}, "core's_part_of_a_in_HSE06_MHz": -2.85, "axial_b_MHz": {"HSE06": 2.0, "DD-PBE0": 1.98, "r²SCAN": 3.3, "PBEsol": 1.26}, "principal_values_in_HSE06_MHz": [4.78, -1.57, -0.87], "axis_of_b_in_HSE06": "-0.39 0.50 0.77", "quadrupole_coupling_eQVzz/h_MHz": {"HSE06": -3.68, "DD-PBE0": -3.75, "r²SCAN": -3.91, "PBEsol": -4.19}, "η_in_HSE06": 0.76}, {"nucleus": "¹⁷⁷Hf", "count": 2, "place_Å": "3.89 -2.37 -1.09", "from_the_nearest_atom_with_the_most_spin_Å": 4.69, "neighbours": "7 O at 2.02 to 2.27 Å", "spin_on_each_atom": {"HSE06": 0.002, "DD-PBE0": 0.002, "r²SCAN": 0.003, "PBEsol": 0.003}, "spin_in_its_sphere_in_HSE06": {"d": 0.002}, "isotropic_a_MHz": {"HSE06": 2.81, "DD-PBE0": 2.91, "r²SCAN": 3.12, "PBEsol": 2.84}, "axial_b_MHz": {"HSE06": 0.43, "DD-PBE0": 0.46, "r²SCAN": 0.52, "PBEsol": 0.72}, "principal_values_in_HSE06_MHz": [3.68, 2.4, 2.35], "axis_of_b_in_HSE06": "0.72 -0.61 -0.32"}, {"nucleus": "¹⁷⁷Hf", "count": 2, "place_Å": "-1.27 2.84 -1.09", "from_the_nearest_atom_with_the_most_spin_Å": 3.29, "neighbours": "7 O at 2.02 to 2.27 Å", "spin_on_each_atom": {"HSE06": 0.0, "DD-PBE0": 0.0, "r²SCAN": 0.0, "PBEsol": 0.0}, "isotropic_a_MHz": {"HSE06": 2.03, "DD-PBE0": 2.18, "r²SCAN": 3.44, "PBEsol": 4.11}, "axial_b_MHz": {"HSE06": 0.16, "DD-PBE0": 0.17, "r²SCAN": 0.25, "PBEsol": 0.36}, "principal_values_in_HSE06_MHz": [2.35, 1.91, 1.83], "axis_of_b_in_HSE06": "0.81 -0.58 0.03"}, {"nucleus": "¹⁷O", "count": 2, "place_Å": "2.82 1.28 0.06", "from_the_nearest_atom_with_the_most_spin_Å": 3.1, "neighbours": "4 Hf at 2.17 to 2.23 Å", "spin_on_each_atom": {"HSE06": 0.001, "DD-PBE0": 0.001, "r²SCAN": 0.001, "PBEsol": 0.001}, "spin_in_its_sphere_in_HSE06": {"p": 0.001}, "isotropic_a_MHz": {"HSE06": -0.36, "DD-PBE0": -0.36, "r²SCAN": -0.41, "PBEsol": -0.21}, "core's_part_of_a_in_HSE06_MHz": 0.16, "axial_b_MHz": {"HSE06": -0.56, "DD-PBE0": -0.57, "r²SCAN": -0.59, "PBEsol": -0.65}, "principal_values_in_HSE06_MHz": [-1.48, 0.24, 0.15], "axis_of_b_in_HSE06": "0.93 0.37 0.07", "quadrupole_coupling_eQVzz/h_MHz": {"HSE06": -0.63, "DD-PBE0": -0.61, "r²SCAN": -0.59, "PBEsol": -0.53}, "η_in_HSE06": 0.73}, {"nucleus": "¹⁷⁷Hf", "count": 2, "place_Å": "1.88 0.23 -1.67", "from_the_nearest_atom_with_the_most_spin_Å": 2.53, "neighbours": "7 O at 2.05 to 2.23 Å and 1 Co at 2.53 Å", "spin_on_each_atom": {"HSE06": -0.004, "DD-PBE0": -0.004, "r²SCAN": -0.004, "PBEsol": -0.006}, "spin_in_its_sphere_in_HSE06": {"d": -0.003}, "isotropic_a_MHz": {"HSE06": -0.56, "DD-PBE0": -0.64, "r²SCAN": -0.21, "PBEsol": -1.57}, "axial_b_MHz": {"HSE06": 0.28, "DD-PBE0": 0.28, "r²SCAN": 0.29, "PBEsol": 0.32}, "principal_values_in_HSE06_MHz": [-1.04, -0.65, -0.01], "axis_of_b_in_HSE06": "0.84 -0.34 -0.42"}], "agreement_between_methods": {"about": "Each is against HSE06. The overlap is 1 − Σ|s − s′|/Σ(|s| + |s′|) over all atoms, and is 1 where their spins are the same. The counts and the mean are over the shells above that have a principal value of 5 MHz or more in HSE06, and the mean is of the changes' sizes, in the principal value whose axis lies nearest to that of HSE06's largest. DD-PBE0 has nearly HSE06's share of exact exchange in this host, so their agreement is little test.", "DD-PBE0": {"overlap_of_the_atoms'_spins": 1.0, "shells_with_the_same_sign_of_a": "3 of 3", "same_strongest_shell": true, "mean_change_in_the_largest_principal_value_percent": 2}, "r²SCAN": {"overlap_of_the_atoms'_spins": 0.98, "shells_with_the_same_sign_of_a": "3 of 3", "same_strongest_shell": true, "mean_change_in_the_largest_principal_value_percent": 25}, "PBEsol": {"overlap_of_the_atoms'_spins": 0.94, "shells_with_the_same_sign_of_a": "3 of 3", "same_strongest_shell": true, "mean_change_in_the_largest_principal_value_percent": 20}}, "host_crystal": {"space_group": "P2_1/c", "primitive_cell_Å": ["5.1136 0.0000 -0.0068", "0.0000 5.1816 0.0000", "-0.8647 0.0000 5.2237"], "supercell_matrix": [[-1, 2, -1], [1, 2, 1], [2, -1, -1]], "nearest_image_Å": 12.4}, "run_times": ["a rough start in PBEsol or PBEsol+U, an HSE06 relaxation, and the couplings in HSE06 and then in the three other methods, in VASP (145 atoms): 6,170 s on 16 vCPUs (AMD EPYC).", "a rough start in PBEsol or PBEsol+U and an HSE06 relaxation of the other state, in VASP (145 atoms): 4,665 s on 16 vCPUs (AMD EPYC)."]}